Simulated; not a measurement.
{"formula": "C20H30N2O6P2", "space_group": "P-1", "property": "effective masses", "method": {"name": "r²SCAN+rVV10 without spin–orbit coupling or phonons, as the bare bands' conductivity masses, averaged over each edge's carriers at 300 K", "program": "The DFT code and BoltzTraP2 26.3.1"}, "notes": ["A carrier's mass is the harmonic mean over directions.", "The distance to the next band is the least at one k-point, among the states within 0.1 eV of the edge.", "A density-of-states mass gives the effective density of states at 300 K, and can lie under the conductivity mass where a band isn't parabolic.", "Values are capped at 50 mₑ. A heavier mass is only rough, and the interpolation's noise can make it far too light.", "Coordinates of k are in the reciprocal axes of the conventional cell.", "The remaining notes are on the crystal's structure and ground state.", "In a crystal of molecules, the gap in r²SCAN+rVV10 was typically 35 to 45% narrower than by G₀W₀ in our tests."], "caution": "Some of these results are doubtful; see the notes after them.", "structure": {"cell": {"a": 7.244, "b": 8.343, "c": 9.474, "alpha": 95.02, "beta": 96.85, "gamma": 106.81}, "sites": [["C", "2i", 0.0016, 0.195, 0.2286], ["C", "2i", 0.0834, 0.8711, 0.3791], ["C", "2i", 0.0916, 0.7682, 0.2583], ["C", "2i", 0.1552, 0.9184, 0.8861], ["C", "2i", 0.2724, 0.7547, 0.2327], ["C", "2i", 0.2679, 0.5227, 0.5884], ["C", "2i", 0.2891, 0.6417, 0.1065], ["C", "2i", 0.3885, 0.5722, 0.7349], ["C", "2i", 0.4142, 0.9495, 0.4476], ["C", "2i", 0.4362, 0.8482, 0.3293], ["H", "2i", 0.0497, 0.7955, 0.6682], ["H", "2i", 0.0401, 0.2979, 0.8158], ["H", "2i", 0.0555, 0.1153, 0.598], ["H", "2i", 0.1289, 0.1496, 0.2431], ["H", "2i", 0.1057, 0.9151, 0.9905], ["H", "2i", 0.1193, 0.5238, 0.5971], ["H", "2i", 0.1759, 0.6322, 0.016], ["H", "2i", 0.19, 0.0488, 0.8633], ["H", "2i", 0.2889, 0.8822, 0.893], ["H", "2i", 0.2629, 0.3961, 0.5439], ["H", "2i", 0.3286, 0.4877, 0.8112], ["H", "2i", 0.3277, 0.6099, 0.5143], ["H", "2i", 0.4014, 0.7014, 0.7782], ["H", "2i", 0.4311, 0.6866, 0.07], ["H", "2i", 0.4194, 0.1565, 0.6853], ["P", "2i", 0.2684, 0.4282, 0.1383], ["O", "2i", 0.0636, 0.3678, 0.1921], ["O", "2i", 0.2931, 0.3241, 0.0116], ["O", "2i", 0.4158, 0.4353, 0.278], ["N", "2i", 0.2396, 0.9601, 0.4727]], "relaxed_in": "r²SCAN+rVV10", "starting_structure": "a measured one from the Crystallography Open Database"}, "values": {"electron_mass_mₑ": 46, "electron_masses_by_direction_mₑ": {"at 13° from the normal to the bc plane": 26, "at 22° from [1−1−1]": "over 50", "at 17° from [01−1]": "over 50"}, "electron_density_of_states_mass_mₑ": 13, "effective_density_of_conduction_states_at_300_K_per_cm3": 1.2e+21, "conduction_bottom_at": "zone-boundary point k = (0, 0.5, −0.5)", "distance_to_the_next_conduction_band_eV": 0.41, "hole_mass_mₑ": 6.3, "hole_masses_by_direction_mₑ": {"along a": 2.1, "at 9° from the normal to the ac plane": "over 50", "normal to the ab plane": "over 50"}, "hole_density_of_states_mass_mₑ": 10, "effective_density_of_valence_states_at_300_K_per_cm3": 8.3e+20, "valence_top_at": "zone-boundary point k = (0, 0.5, −0.5)", "distance_to_the_next_valence_band_eV": 0.0}, "ground_state": {"method": "r²SCAN+rVV10", "program": "dft", "energy_above_hull_meV_per_atom": 168, "magnetic_order": "none"}, "notes_on_the_results": {"notes": ["Electrons, whose edge lies at the zone-boundary point k = (0, 0.5, −0.5): 25.5 mₑ at 13° from the normal to the bc plane, 66 at 22° from [1−1−1] and 97 at 17° from [01−1], with a harmonic mean of 46.4. Their density-of-states mass, with all bands and valleys, is 13.2 mₑ. At the edge's own wavevector, the next band lies 0.52 eV higher. Among the states within 0.1 eV of the edge, that vertical distance falls to about 0.41 eV.", "Holes, whose edge lies at the zone-boundary point k = (0, 0.5, −0.5): 2.15 mₑ along a, 120 at 9° from the normal to the ac plane and 450 normal to the ab plane, with a harmonic mean of 6.31. Their density-of-states mass, with all bands and valleys, is 10.3 mₑ. At the edge's own wavevector, the next band lies 0.14 eV lower. Among the states within 0.1 eV of the edge, that vertical distance falls to zero.", "HSE06 puts the valence top at zone-boundary point k = (0.5, −0.5, 0), so the holes' masses may differ from these.", "A check of the slopes at some points suggests that the interpolation makes the holes about 11% too heavy.", "The remaining notes are on the crystal's structure and ground state.", "Its volume ends 5% smaller than in the measured structure from which it began. The calculation leaves out thermal and zero-point expansion."], "on_the_method": {"known_error": "We have no test on crystals of molecules or on bands as narrow as its electrons' and holes', whose masses depend strongly on the functional, and whose real carriers often hop as small polarons."}}, "run_times": {"this_property": ["r²SCAN+rVV10 single point with band energies, 6 runs (60 atoms, 24 k-points): from 8 s (bands at 1 k-point) to 43 s (bands at 320 k-points) on 16 vCPUs, summing to 2.7 min.", "BoltzTraP2, band interpolation and Boltzmann transport (60 atoms, 5 bands, 350 irreducible k-points): 4 s on 4 vCPUs (Intel Xeon).", "Together these used 43 vCPU-minutes."]}}